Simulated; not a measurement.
{"material": "amorphous La₂Si₂O₇", "defect": "As in place of Si", "method": "These results are calculated by density functional theory, in the hybrid HSE06 unless a key names another functional. The film is modelled by 6 periodic cells, with no surface, which were chosen from 8 for a low energy, a wide gap and few dangling bonds. First the learned potential PET-MAD-S 1.6 quenched them from the melt at about 70 K/ps, with springs to keep hot anions from pairing. r²SCAN then aged each by keeping whichever of over 100 local disturbances lowered it, and r²SCAN+rVV10 relaxed it to zero stress. Plain r²SCAN then relaxed its atoms once more. Each site is a random Si atom of a cell. The film only relaxes about the defect, and isn't melted or annealed with it, so an impurity that was there during growth may be bonded otherwise. Our plane-wave PAW DFT code relaxed each charge at fixed volume and spin, first in r²SCAN (500 eV) from distorted starts and from the neighbouring charges' structures, and then in HSE06 (450 eV) from the best of those, at Γ. Spin–orbit coupling and zero-point motion are left out. Charged cells have Kumagai and Oba's correction, and vertical levels that of Gake et al., both in our own code, with the film's dielectric constants from perturbation theory in r²SCAN, at Γ in one to three of its cells.", "known_error": "In our tests, mostly on vacancies, H and main-group guests in oxides and nitrides, a site's thermodynamic level in HSE06 moved by 0.05 eV in VASP at the same structures (root mean square), by 0.2 in a cell four times as large, and by 0.2 with 60% more starts, which moved a mean of six sites by 0.1. Most hardly moved, and a few by 1 eV or more. Those starts moved HSE06's vertical levels by 0.4 eV, and formation energies in both HSE06 and r²SCAN by 0.2, apart from two sites in Si₃N₄. Where we compared them, HSE06's gaps of such cells lay from about 1.5 eV under measured ones (SiO₂ and AlN) to about 1 over (Nb₂O₅), so whether a level near an edge is in a real film's gap isn't settled.", "check_against_measurements": "In HSE06, eleven vertical levels in amorphous oxides were 0.9 eV from measured absorption, photoemission and detrapping energies (root mean square), which misses our bar of 0.6, though an absorption also has the attraction that these leave out. The error in a change was 1.2 eV, against 2.1 for predicting none. HSE06's thermodynamic levels in two silicate glasses failed against redox potentials in melts: under 80% of pairs were in order, and changes were worse than predicting none. A melt compensates each charge and these cells don't, and the errors follow the defect's charge, by about 1 eV for each unit.", "definitions": "A level is the Fermi level at which two relaxed charges are equal in energy, whatever barrier lies between them. A vertical level keeps the atoms of its first charge, and has no attraction between electron and hole. Each method's edges are its own highest filled and lowest empty levels of the same cell with nothing added. They can be tail states, and they and the film's own traps can lie on the miscoordinated atoms that a fast quench leaves. U is the level at which a charge gains an electron less that at which it loses one. It is given only at sites where every carrier is on or beside the defect, and the spin on the As changes in both steps with no bond between anions made or broken, so its mean needn't be the difference of the mean levels. A carrier counts as spread if under about half of it lies in a sphere of 15 atoms' volume. So small a cell can't hold a shallow, hydrogen-like state. A state with no unpaired electron is spin-restricted. Each method has its own state of each charge, which is the lowest that it found, except that one with a spread carrier has to be 0.7 eV lower to count, and one with a carrier trapped elsewhere 0.5 eV. Charges that weren't tried can be lower, as the film itself can trap further carriers. A bond is any contact within 0.45 Å of the covalent radii's sum that no third atom bridges at over 80°. Formation energies have the Fermi level at the method's own valence edge, and exchange atoms with black As and Si. They leave out what the glass itself gained, where undoing the defect shows a gain. If the As held all the change, its formal valence would be the charge plus 4. An atom's spin or share is that in its Voronoi cell.", "charges_tried": ["+1", "0", "−1"], "site": "3 of 6", "place_angstrom": [5.27, 4.61, 5.38], "bonds_of_the_Si_that_was_there_in_r2scan": "O at 1.60, O at 1.62, O at 1.62, O at 1.65 Å", "the_host_cells_atoms_by_number_of_bonds_in_r2scan": {"La": {"6": 5, "7": 5, "8": 8, "9": 2}, "O": {"2": 6, "3": 41, "4": 23}, "Si": {"4": 20}}, "structure_before_relaxing_made_from_the_r2scan_host": {"lattice_angstrom": [[11.81, 0.289, 0.08], [0.31, 12.136, 0.123], [0.08, 0.119, 11.095]], "positions_angstrom": {"La1": [2.9, 0.61, 9.01], "La2": [9.07, 11.28, 7.89], "La3": [2.31, 6.81, 6.13], "La4": [4.66, 9.2, 4.37], "La5": [11.25, 7.56, 8.66], "La6": [0.6, 5.82, 1.47], "La7": [6.81, 10.69, 10.8], "La8": [9.57, 10.45, 2.65], "La9": [7.9, 5.48, 3.85], "La10": [0.97, 10.53, 6.26], "La11": [8.56, 6.99, 11.6], "La12": [9.14, 1.71, 4.58], "La13": [5.06, 5.18, 8.79], "La14": [9.19, 1.2, 11.03], "La15": [0.87, 11.96, 1.95], "La16": [0.75, 3.51, 7.18], "La17": [2.43, 9.13, 9.3], "La18": [5.68, 0.38, 2.59], "La19": [8.43, 3.97, 7.58], "La20": [3.41, 3.12, 1.04], "O21": [3.61, 7.03, 4.22], "O22": [7.1, 0.71, 9.63], "O23": [8.94, 7.86, 9.38], "O24": [3.94, 8.6, 0.26], "O25": [1.64, 11.87, 4.22], "O26": [6.65, 7.6, 4.76], "O27": [5.0, 1.09, 6.69], "O28": [6.82, 0.6, 4.6], "O29": [8.92, 9.14, 4.76], "O30": [3.34, 6.92, 8.65], "O31": [2.51, 10.79, 0.04], "O32": [4.67, 9.29, 6.69], "O33": [6.91, 8.97, 8.21], "O34": [2.03, 9.01, 4.79], "O35": [6.86, 9.89, 3.4], "O36": [3.17, 5.23, 2.19], "O37": [11.98, 10.16, 3.12], "O38": [2.94, 4.69, 10.07], "O39": [4.77, 1.83, 10.42], "O40": [10.56, 5.8, 10.9], "O41": [9.24, 3.58, 9.91], "O42": [4.37, 11.6, 4.32], "O43": [10.91, 11.25, 0.69], "O44": [5.34, 5.19, 3.84], "O45": [10.7, 5.78, 3.21], "O46": [1.29, 7.5, 2.7], "O47": [10.44, 9.49, 6.88], "O48": [10.03, 0.85, 8.82], "O49": [5.5, 2.84, 2.14], "O50": [9.65, 4.89, 5.37], "O51": [5.05, 7.22, 2.17], "O52": [1.03, 3.55, 1.19], "O53": [6.73, 11.1, 6.85], "O54": [10.39, 2.67, 6.82], "O55": [5.1, 10.7, 8.98], "O56": [7.32, 4.92, 1.54], "O57": [7.09, 2.51, 0.25], "O58": [8.72, 7.52, 6.82], "O59": [2.34, 10.97, 8.01], "O60": [1.3, 5.56, 8.09], "O61": [6.45, 3.23, 8.85], "O62": [10.83, 12.27, 6.54], "O63": [1.3, 6.91, 10.31], "O64": [0.58, 4.98, 5.29], "O65": [9.18, 10.7, 10.1], "O66": [11.88, 3.7, 9.9], "O67": [11.14, 1.9, 0.81], "O68": [4.91, 10.83, 1.3], "O69": [2.7, 1.45, 5.34], "O70": [0.65, 1.19, 7.76], "O71": [4.4, 5.44, 6.44], "O72": [7.17, 6.17, 8.38], "O73": [11.66, 9.65, 9.78], "O74": [9.96, 8.83, 0.77], "O75": [7.87, 11.76, 1.43], "O76": [10.86, 7.32, 5.41], "O77": [6.65, 8.42, 11.42], "O78": [1.23, 8.38, 7.42], "O79": [2.95, 1.18, 2.58], "O80": [3.14, 2.72, 7.54], "O81": [4.57, 3.16, 5.2], "O82": [2.78, 9.71, 2.43], "O83": [7.78, 1.22, 6.79], "O84": [5.24, 6.3, 10.8], "O85": [10.06, 0.36, 3.17], "O86": [8.05, 2.83, 2.81], "O87": [6.83, 4.41, 5.77], "O88": [8.32, 7.65, 2.77], "O89": [1.84, 1.67, 10.84], "O90": [10.46, 5.19, 8.32], "Si91": [5.71, 10.0, 7.66], "Si92": [2.77, 0.45, 4.03], "Si93": [7.58, 8.55, 3.9], "Si94": [3.86, 2.16, 6.22], "Si95": [6.98, 3.34, 1.68], "Si96": [10.54, 10.11, 10.84], "Si97": [2.23, 5.96, 9.38], "Si98": [3.55, 10.04, 1.01], "Si99": [6.31, 2.08, 9.98], "Si100": [10.89, 1.29, 7.54], "Si101": [7.85, 7.6, 8.21], "Si102": [5.18, 7.51, 0.56], "Si103": [0.5, 2.51, 0.08], "Si104": [10.47, 4.58, 9.84], "Si105": [1.49, 8.96, 3.25], "Si106": [4.2, 6.11, 3.05], "Si107": [10.94, 5.74, 4.8], "Si108": [9.76, 8.39, 5.94], "Si109": [6.45, 0.54, 6.17], "As110": [5.27, 4.61, 5.38]}}, "gap_in_hse06_ev": 5.94, "gap_in_r2scan_ev": 4.68, "levels": [{"charges": "+1/0", "above_valence_edge_in_hse06_ev": 4.05, "below_conduction_edge_in_hse06_ev": 1.89, "above_valence_edge_in_r2scan_ev": 3.07}, {"charges": "0/−1", "above_valence_edge_in_hse06_ev": 1.69, "below_conduction_edge_in_hse06_ev": 4.25, "above_valence_edge_in_r2scan_ev": 0.86}, {"charges": "+1/−1", "above_valence_edge_in_hse06_ev": 2.87, "below_conduction_edge_in_hse06_ev": 3.07, "above_valence_edge_in_r2scan_ev": 1.97}], "vertical_levels": [{"from_charge": "0", "to_charge": "+1", "above_valence_edge_in_hse06_ev": 1.71, "below_conduction_edge_in_hse06_ev": 4.23}, {"from_charge": "0", "to_charge": "−1", "above_valence_edge_in_hse06_ev": 5.17, "below_conduction_edge_in_hse06_ev": 0.77}], "u_by_charge_in_hse06_ev": {"0": -2.36}, "states_in_hse06": [{"charge": "+1", "unpaired_electrons": 0, "lowest_of_the_charges_tried_at_fermi_levels": "below 2.87 eV", "formation_energy_in_r2scan_ev": 3.53, "correction_included_in_hse06_ev": 0.2, "bonds_of_the_added_As": "O at 1.65, O at 1.67, O at 1.69, O at 1.71 Å", "unpaired_electrons_tried_in_either_method": [0], "starts": {"HSE06": 2, "r²SCAN": 11}, "largest_force_ev_per_angstrom": 0.016, "relaxed_positions_of_atoms_that_moved_over_0.15_angstrom": {"La3": [2.16, 6.83, 6.11], "La9": [8.05, 5.4, 3.77], "La11": [8.42, 7.01, 11.53], "La13": [5.09, 5.28, 8.93], "O27": [5.14, 1.26, 6.57], "O29": [8.99, 9.0, 4.66], "O51": [4.93, 7.31, 2.19], "O77": [6.62, 8.57, 11.53], "O81": [4.32, 3.28, 5.12], "O84": [5.39, 6.42, 10.86]}}, {"charge": "0", "unpaired_electrons": 1, "carriers": "on or beside the defect", "formation_energy_in_r2scan_ev": 6.6, "bonds_of_the_added_As": "O at 1.75, O at 1.75, O at 1.77, O at 1.98 Å", "atoms_with_most_spin": [{"atom": "As110", "spin": 0.36}, {"atom": "O44", "spin": 0.21, "from_the_added_atom_angstrom": 2.0, "bonds": "Si at 1.66, As at 1.98, La at 2.49 Å"}, {"atom": "O71", "spin": 0.2, "from_the_added_atom_angstrom": 1.8, "bonds": "As at 1.77, La at 2.35, La at 2.49 Å"}, {"atom": "O87", "spin": 0.11, "from_the_added_atom_angstrom": 1.7, "bonds": "As at 1.75, La at 2.45, La at 2.51 Å"}], "other_minima": [{"uncorrected_energy_over_this_in_hse06_ev": 0.11, "unpaired_electrons": 1}, {"uncorrected_energy_over_this_in_hse06_ev": 0.95, "unpaired_electrons": 1, "carriers": "some trapped elsewhere in the film"}], "unpaired_electrons_tried_in_either_method": [1], "starts": {"HSE06": 3, "r²SCAN": 23}, "largest_force_ev_per_angstrom": 0.016, "relaxed_positions_of_atoms_that_moved_over_0.15_angstrom": {"La11": [8.39, 6.98, 11.54], "La13": [5.07, 5.23, 9.05], "La17": [2.25, 9.15, 9.4], "O21": [3.64, 6.77, 4.34], "O27": [5.18, 1.35, 6.47], "O28": [7.01, 0.56, 4.54], "O29": [8.96, 8.99, 4.65], "O30": [3.31, 7.03, 8.86], "O32": [4.76, 9.41, 6.62], "O44": [5.45, 5.15, 3.5], "O46": [1.37, 7.53, 2.57], "O51": [4.81, 7.41, 2.22], "O55": [5.12, 10.85, 8.92], "O69": [2.83, 1.48, 5.25], "O71": [4.24, 5.47, 6.86], "O74": [9.78, 8.87, 0.81], "O77": [6.6, 8.58, 11.54], "O81": [4.33, 3.51, 5.18], "O83": [7.9, 1.31, 6.73], "O84": [5.35, 6.41, 10.97], "O88": [8.22, 7.47, 2.73], "Si94": [3.89, 2.29, 6.15], "Si102": [5.12, 7.66, 0.64], "Si109": [6.57, 0.64, 6.09], "As110": [5.21, 5.0, 5.45]}}, {"charge": "−1", "unpaired_electrons": 0, "carriers": "on or beside the defect", "lowest_of_the_charges_tried_at_fermi_levels": "above 2.87 eV", "formation_energy_in_r2scan_ev": 7.46, "correction_included_in_hse06_ev": -0.03, "bonds_of_the_added_As": "O at 1.71, O at 1.78, O at 1.87 Å", "other_minima": [{"uncorrected_energy_over_this_in_hse06_ev": 0.69, "unpaired_electrons": 0}], "unpaired_electrons_tried_in_either_method": [0, 2], "starts": {"HSE06": 2, "r²SCAN": 41}, "largest_force_ev_per_angstrom": 0.038, "relaxed_positions_of_atoms_that_moved_over_0.15_angstrom": {"La1": [2.46, 0.75, 9.23], "La2": [9.16, 10.91, 7.8], "La3": [1.51, 6.94, 5.45], "La5": [11.38, 7.75, 8.74], "La6": [1.05, 6.03, 1.06], "La7": [7.01, 10.37, 11.11], "La8": [9.71, 10.47, 2.81], "La9": [7.37, 5.46, 4.44], "La10": [1.12, 10.67, 6.36], "La11": [8.91, 6.61, 11.94], "La12": [9.12, 2.21, 4.31], "La13": [5.18, 4.97, 9.17], "La14": [9.05, 1.29, 11.25], "La15": [0.75, 12.26, 2.29], "La16": [0.78, 3.61, 6.85], "La17": [3.18, 9.06, 8.85], "La18": [5.93, 0.35, 2.59], "La19": [8.37, 3.43, 7.75], "La20": [3.28, 3.06, 1.2], "O22": [6.69, 0.85, 10.66], "O23": [9.0, 7.52, 9.14], "O24": [4.32, 8.6, 0.27], "O25": [1.8, 12.22, 4.61], "O26": [6.45, 7.74, 4.87], "O27": [5.18, 1.06, 6.64], "O28": [7.01, 0.64, 4.62], "O29": [8.77, 9.14, 4.82], "O30": [3.64, 6.61, 8.37], "O31": [2.8, 10.62, -0.3], "O33": [7.24, 8.68, 7.7], "O34": [2.05, 9.26, 4.62], "O35": [6.78, 9.78, 3.26], "O37": [12.13, 10.29, 2.84], "O38": [2.75, 4.8, 10.06], "O39": [4.3, 2.04, 10.36], "O40": [11.01, 6.18, 10.59], "O41": [9.05, 4.45, 10.5], "O43": [10.86, 11.47, 0.65], "O44": [4.92, 5.02, 4.08], "O45": [10.87, 6.13, 2.38], "O47": [10.49, 9.08, 6.72], "O48": [9.74, 1.64, 8.89], "O49": [5.35, 2.72, 2.37], "O50": [9.58, 4.73, 4.12], "O51": [5.07, 7.15, 2.33], "O52": [0.98, 3.72, 1.34], "O53": [6.8, 10.94, 6.66], "O54": [10.44, 2.52, 6.46], "O55": [5.68, 10.25, 9.06], "O56": [7.2, 4.83, 2.12], "O57": [6.26, 3.33, 0.1], "O58": [8.81, 7.02, 6.5], "O59": [2.56, 11.08, 7.96], "O60": [1.18, 5.66, 7.97], "O61": [6.32, 2.84, 8.8], "O62": [10.97, 12.07, 7.15], "O63": [1.68, 7.26, 9.99], "O64": [0.27, 4.91, 4.72], "O65": [9.03, 11.08, 10.07], "O66": [11.62, 3.67, 10.2], "O67": [10.87, 2.18, 1.32], "O69": [3.36, 1.96, 4.99], "O70": [0.51, 1.44, 7.96], "O71": [2.72, 4.89, 5.78], "O72": [7.08, 5.9, 8.07], "O73": [11.23, 9.9, 9.56], "O74": [9.7, 9.1, 0.71], "O75": [8.13, 11.58, 1.64], "O76": [10.7, 7.27, 4.76], "O77": [6.94, 8.06, 11.62], "O78": [1.45, 8.48, 7.27], "O79": [2.78, 1.16, 2.54], "O80": [2.98, 2.38, 7.54], "O81": [4.96, 3.64, 6.38], "O82": [2.91, 9.69, 2.24], "O83": [7.88, 0.86, 7.04], "O84": [5.21, 6.19, 11.0], "O85": [10.21, 0.33, 3.43], "O86": [7.84, 2.26, 2.07], "O87": [7.75, 3.54, 5.61], "O88": [8.26, 7.41, 3.02], "O89": [1.44, 1.62, 11.22], "O90": [10.45, 4.84, 8.24], "Si91": [6.03, 9.78, 7.57], "Si92": [2.95, 0.65, 4.07], "Si94": [4.1, 2.25, 6.4], "Si95": [6.69, 3.36, 1.71], "Si96": [10.35, 10.38, 10.82], "Si97": [2.31, 6.01, 9.1], "Si98": [3.73, 10.04, 0.86], "Si99": [5.9, 2.15, 10.2], "Si100": [10.78, 1.44, 7.66], "Si101": [7.98, 7.22, 7.95], "Si102": [5.37, 7.38, 0.74], "Si103": [0.23, 2.63, 0.42], "Si104": [10.48, 4.79, 9.85], "Si105": [1.59, 9.09, 3.06], "Si107": [10.81, 5.74, 3.95], "Si108": [9.71, 8.12, 5.7], "Si109": [6.6, 0.44, 6.17], "As110": [4.39, 5.25, 5.85]}}]}